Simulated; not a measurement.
{"formula": "Ba3SeS2", "space_group": "Immm", "property": "Seebeck coefficient against doping and temperature", "of": {"carriers": "holes"}, "method": {"name": "Boltzmann equation at a constant relaxation time, on HSE06's bands with spin–orbit coupling, as our own script fitted them to its levels and r²SCAN's", "program": "The DFT code and BoltzTraP2 26.3.1", "known_error": "In our only tests with gaps over 1 eV in r²SCAN, on three oxides and TiCoSb, whose gaps reach 2.2 eV, it fell short of all 14 measured coefficients, typically by a third."}, "notes": ["BoltzTraP2 interpolated the bands from 374 k-points that symmetry leaves distinct, and misses further points near the edges by about 1 meV.", "Each mass is that of one parabolic band with as many holes and the same conductivity or Seebeck coefficient.", "The values without an axis are for grains of all orientations side by side.", "While one sign of carrier conducts, the coefficient depends on how the relaxation time changes with energy, and not on its length. The second set of values has scattering in proportion to the density of states, which in doped crystals missed measurements by more, nearly always falling short, and sometimes had the wrong sign.", "Doping only moves the Fermi level in the static crystal's bands, which is crude at 10²¹ per cm³. Phonon drag and polarons are left out, and whether the crystal can be so doped or so heated isn't calculated.", "The remaining notes are on the crystal's structure and ground state.", "The gap in r²SCAN+rVV10 is typically 20 to 30% too narrow, by our tests."], "caution": "Some of these results are doubtful; see the notes after them.", "values": {"net_doping_per_cm3": [1e+18, 1e+19, 1e+20, 1e+21], "seebeck_coefficient_microvolt_per_K": {"300 K": [571, 377, 209, 91], "600 K": [709, 511, 318, 146], "900 K": [767, 569, 372, 185]}, "seebeck_coefficient_with_scattering_by_density_of_states_microvolt_per_K": {"300 K": [441, 250, 100, 38], "600 K": [587, 390, 205, 76], "900 K": [669, 471, 278, 115]}, "seebeck_coefficient_by_axis_microvolt_per_K": {"a": {"300 K": [557, 363, 195, 89], "600 K": [701, 504, 312, 151], "900 K": [768, 570, 374, 191]}, "b": {"300 K": [585, 392, 227, 98], "600 K": [723, 525, 332, 151], "900 K": [774, 576, 379, 187]}, "c": {"300 K": [565, 370, 195, 80], "600 K": [689, 492, 299, 130], "900 K": [749, 551, 355, 170]}}, "conductivity_over_relaxation_time_1e18_per_ohm_m_s": {"300 K": [0.031, 0.3, 2.9, 25], "600 K": [0.026, 0.26, 2.5, 22], "900 K": [0.021, 0.21, 2.1, 19]}, "conductivity_over_relaxation_time_by_axis_1e18_per_ohm_m_s": {"a": {"300 K": [0.029, 0.28, 2.6, 19], "600 K": [0.022, 0.22, 2.1, 18], "900 K": [0.018, 0.18, 1.8, 16]}, "b": {"300 K": [0.038, 0.38, 3.8, 40], "600 K": [0.037, 0.37, 3.6, 35], "900 K": [0.032, 0.32, 3.2, 30]}, "c": {"300 K": [0.025, 0.25, 2.4, 17], "600 K": [0.018, 0.18, 1.8, 14], "900 K": [0.014, 0.14, 1.4, 12]}}, "fermi_level_below_the_valence_band_top_eV": {"300 K": [-0.09, -0.03, 0.04, 0.16], "600 K": [-0.27, -0.15, -0.02, 0.13], "900 K": [-0.47, -0.3, -0.11, 0.09]}, "conductivity_mass_in_electron_masses": {"300 K": [0.92, 0.93, 0.96, 1.1], "600 K": [1.1, 1.1, 1.1, 1.3], "900 K": [1.3, 1.3, 1.3, 1.5]}, "seebeck_mass_in_electron_masses": {"300 K": [1.8, 1.9, 2.2, 3.2], "600 K": [2.7, 2.7, 2.7, 2.9], "900 K": [2.8, 2.8, 2.8, 2.8]}, "highest_power_factor_over_relaxation_time_1e10_W_per_m_K2_s": {"300 K": 22, "600 K": 48, "900 K": 65}, "doping_at_that_power_factor_per_cm3": {"300 K": 7e+20, "600 K": 9e+20, "900 K": 1e+21}, "seebeck_coefficient_at_that_power_factor_microvolt_per_K": {"300 K": 109, "600 K": 157, "900 K": 185}, "gap_of_these_bands_eV": 2.86}, "structure": {"cell": {"a": 4.568, "b": 6.471, "c": 13.714}, "sites": [["Ba", "2a", 0, 0, 0], ["Ba", "4i", 0, 0, 0.328], ["Se", "2d", 0.5, 0, 0.5], ["S", "4j", 0.5, 0, 0.166]], "relaxed_in": "r²SCAN+rVV10", "starting_structure": "a calculated one from the Alexandria database"}, "ground_state": {"method": "r²SCAN+rVV10", "program": "dft", "energy_above_hull_meV_per_atom": 6, "magnetic_order": "none"}, "notes_on_the_results": {"notes": ["The bands are r²SCAN's, corrected by a fit to HSE06's own levels at 58 k-points. Near the edges the fit misses a point that is left out of it by about 2 meV, on average.", "The bands have a gap of 2.86 eV, against a gap of 2.36 eV in r²SCAN with spin–orbit coupling.", "Within 0.3 eV of their top, the valence bands have maxima at Γ (one valley), at Γ (one valley, 0.03 eV lower), at a point near k = (0.33, 0, 1) (2 valleys, 0.10 eV lower), at the zone-boundary point k = (0, 0, 1) (one valley, 0.15 eV lower) and further off at other points. Here k is in the reciprocal axes of the conventional cell. Valleys with a barrier of under 15 meV between them count as one.", "The highest power factor is sought among the dopings of 10¹⁷ to 10²¹ per cm³ that give the coefficient the carriers' own sign, and leave the Fermi level within 0.5 eV of the gap. At 900 K it is still rising at one of those limits."]}, "run_times": {"this_property": ["r²SCAN single point, 2 runs (6 atoms): 6 s (48 k-points) and 7 s (192 k-points) on 4 vCPUs (AMD EPYC).", "r²SCAN single point with band energies, 3 runs (6 atoms, 48 k-points): from 8 s (bands at 21 k-points) to 14 s (bands at 78 k-points) on 4 vCPUs (AMD EPYC), summing to 34 s.", "r²SCAN+SOC single point with band energies, 4 runs (6 atoms, 48 k-points): from 11 s (bands at 25 k-points) to 41 s (bands at 143 k-points) on 16 vCPUs (Intel Xeon), summing to 97 s.", "r²SCAN+SOC single point with band energies, 2 runs (6 atoms, 48 k-points): 9 s (bands at 4 k-points) and 15 s (bands at 11 k-points) on 4 vCPUs (AMD EPYC).", "Gaussian-process model of a hybrid's correction to the bands, 3 runs: 2 to 3 s each on 4 vCPUs (AMD EPYC), summing to 8 s.", "HSE06+SOC single point with band energies, 2 runs (6 atoms, 32 k-points, light settings): 48 s (bands at 20 k-points) and 2.2 min (bands at 27 k-points) on 16 vCPUs.", "BoltzTraP2, band interpolation and Boltzmann transport (6 atoms, 11 bands, 374 irreducible k-points): 7 s on 4 vCPUs (AMD EPYC).", "BoltzTraP2, band interpolation and search for valleys (6 atoms, 11 bands, 374 irreducible k-points): 4 s on 4 vCPUs (AMD EPYC).", "Together these used 80 vCPU-minutes."]}}